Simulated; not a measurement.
{"formula": "Ba4TiAs4", "space_group": "P-43n", "property": "effective masses", "method": {"name": "r²SCAN+rVV10 without spin–orbit coupling or phonons, as the bare bands' conductivity masses, averaged over each edge's carriers at 300 K", "program": "The DFT code and BoltzTraP2 26.3.1", "known_error": "In our tests against HSE06 with spin–orbit coupling, r²SCAN's mean masses were 8% off for the electrons of 12 semiconductors and 13% off for the holes of nine, which were mostly too light."}, "notes": ["The distance to the next band is the least at one k-point, among the states within 0.1 eV of the edge.", "Spin–orbit coupling splits a degenerate valence top, and in our tests on nine cubic crystals made the holes' density-of-states mass 1.8 times lighter.", "The remaining notes are on the crystal's structure and ground state.", "The gap in r²SCAN+rVV10 is typically 20 to 30% too narrow, by our tests."], "structure": {"cell": {"a": 13.456}, "sites": [["Ba", "8e", 0.1485, 0.1485, 0.1485], ["Ba", "24i", 0.0924, 0.3515, 0.8635], ["Ti", "2a", 0, 0, 0], ["Ti", "6c", 0.25, 0.5, 0], ["As", "8e", 0.394, 0.394, 0.394], ["As", "24i", 0.105, 0.3513, 0.612]], "relaxed_in": "r²SCAN+rVV10", "starting_structure": "a measured one from the Crystallography Open Database"}, "values": {"electron_mass_mₑ": 1.6, "electron_density_of_states_mass_mₑ": 1.9, "effective_density_of_conduction_states_at_300_K_per_cm3": 6.8e+19, "conduction_bottom_at": "Γ", "distance_to_the_next_conduction_band_eV": 0.0, "hole_mass_mₑ": 1.6, "hole_density_of_states_mass_mₑ": 3.6, "effective_density_of_valence_states_at_300_K_per_cm3": 1.7e+20, "valence_top_at": "Γ", "distance_to_the_next_valence_band_eV": 0.0}, "ground_state": {"method": "r²SCAN+rVV10", "program": "dft", "energy_above_hull_meV_per_atom": 0, "magnetic_order": "none"}, "notes_on_the_results": {"notes": ["Two bands meet at the conduction bottom, to within 5 meV.", "Three bands meet at the valence top, to within 5 meV."]}, "run_times": {"this_property": ["r²SCAN+rVV10 single point with band energies, 5 runs (72 atoms, 4 k-points): from 36 s (bands at 4 k-points) to 39 min (bands at 320 k-points) on 16 vCPUs (AMD EPYC), summing to 80 min.", "BoltzTraP2, band interpolation and Boltzmann transport (72 atoms, 42 bands, 77 irreducible k-points): 3 s on 4 vCPUs (Intel Xeon).", "Together these used 21 vCPU-hours."]}}